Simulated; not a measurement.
{"property": "adsorption energy beyond DFT", "adsorbate": "aniline", "adsorbate_name": "aniline", "adsorbate_formula": "C6H7N", "surface": "Ru(0001), with a full layer of H in fcc hollows", "series": ["Adsorption of ammonia and the primary amines, RNH2, on Ru(0001), with a full layer of H in fcc hollows, changing the group R", "Adsorption of substituted benzenes on Ru(0001), with a full layer of H in fcc hollows, changing the substituent", "Adsorption of aniline on Ru(0001), changing how the surface is ended"], "definition": "The energy of the slab with one adsorbate, less those of the relaxed clean slab and the free adsorbate, so that a negative one means binding. It has no zero-point, thermal or spin–orbit term.", "slab": "The slab was cut from the bulk crystal, with 4 atomic layers. The lowest 2 are held at the bulk's places. Its cell has 64 Ru and 16 H, and one adsorbate on one side, which is 0.99 per nm².", "structures": "A value beyond DFT is from single points on r²SCAN+rVV10's lattice and structures, and not at its own minimum. The structure with the adsorbate is the lowest found in which it stays whole, from poses that learned potentials proposed. No atom of it is within bonding distance of the surface, and it has no ordinary hydrogen bond.", "methods": {"RPA": "Exact exchange and the RPA's correlation on PBEsol's orbitals, with PAW, cutoffs of 570 eV for the orbitals and 200 eV for the response, and the DFT code's own corrections for that cutoff and for the mesh. It takes the whole slab, without spin, in a cell 24 Å high, with a shifted 2×2 mesh, and the free adsorbate in a box. The slab has Fermi–Dirac smearing of 0.1 eV.", "the functionals": "Plane-wave PAW DFT, with a dipole correction and Gaussian smearing of 0.2 eV, extrapolated to none. r²SCAN+rVV10 relaxed the slabs at a cutoff of 570 eV with a shifted 2×2 mesh, and their energies are single points with a shifted 3×3 mesh. rev-vdW-DF2 and vdW-DF2 each relaxed the lowest structure and its references again, with no search of its own (so a looser form may be lower in it) and with the slab scaled to its own lattice, at 510 eV (570 for vdW-DF2). The free adsorbate is in a box, at Γ with 0.01 eV of smearing, relaxed from a conformer that the learned potential OrbMol chose. The DFT code's cutoffs are the middle of a smooth edge, and its single points have its search for lower electronic states. The slab's runs have no spin."}, "known_errors": {"beyond DFT": "This sort of face and adsorbate is unchecked against measurements. Against 16 measured energies of NH₃ and small organic molecules on Cu, Ag, Au and Pt, RPA erred by 0.12 eV (18%) on average, and missed our marks for changes between like cases; r²SCAN+rVV10 erred by 0.22 eV (31%) in the same cases. In tests of convergence alone, a finer mesh or a higher response cutoff moved the RPA by 0.01 eV (1%) on average.", "the functionals": "This sort of face wasn't checked against measurements. On others r²SCAN+rVV10 mostly bound small adsorbates too strongly, with mean errors of 23% for atoms, radicals and CO on bare metals, 31% for other molecules there and 41% on bare conducting compounds. Against the RPA on its own structures, on Cu, Ru, Mo and TiN, r²SCAN+rVV10 bound molecules more strongly by 0.42 eV on average (44%, in 38 cases), and atoms and radicals by 0.45 eV (12%, in 17). rev-vdW-DF2 did so by 21% and 13%. In 70 random cases, two searches that were at least as thorough as this one differed by over 0.05 eV in five (by up to 1.2 eV, or about 50%), and in a sixth only one of them found a minimum with the molecule whole. So a lower structure is missed in a few per cent or more. In 25 cases, 1.3 to 2 times the area moved the energy by 0.02 eV on average (1%), and 0.19 at most. On ten metallic faces two more held layers moved CO's and O's energies by 0.06 eV on average (2%), and by 0.13 at most."}, "adsorption_energy_eV": {"RPA": -0.58, "r²SCAN+rVV10": -0.82, "rev-vdW-DF2": -0.69, "vdW-DF2": -0.6}, "agreement": "All the methods agree on the sign.", "structure": {"about": "In Å, from the slab's nearest atom, with z along the outward normal.", "cell_ang": [[10.788, 0.0, 0.0], [-5.394, 9.343, 0.0], [0.0, 0.0, 28.0]], "adsorbate": ["N 0.20 -1.44 2.50", "C 1.40 -0.76 2.53", "C 2.62 -1.45 2.56", "C 3.81 -0.76 2.64", "C 3.83 0.63 2.67", "C 2.62 1.32 2.63", "C 1.42 0.64 2.56", "H -0.61 -0.94 2.18", "H 0.23 -2.40 2.19", "H 2.61 -2.54 2.53", "H 4.75 -1.31 2.65", "H 4.77 1.17 2.71", "H 2.62 2.41 2.64", "H 0.48 1.19 2.53"], "nearest_atoms_of_the_slab": ["H 0.00 0.00 0.00", "H 1.36 -2.36 0.00", "H -1.35 -2.35 0.01", "H 1.36 2.35 0.01", "H 4.08 -2.35 0.01", "H 2.71 0.00 0.00", "H 4.06 2.34 0.01", "H 5.42 -0.01 0.01", "H -2.68 0.00 0.02", "H 0.02 -4.67 0.02", "H -1.33 2.32 0.02", "H 2.71 -4.67 0.02", "Ru 0.01 -1.56 -1.02", "H 2.72 4.67 0.02", "H 6.76 -2.34 0.02", "H 6.75 2.33 0.02", "Ru 1.37 0.78 -1.02", "Ru 2.71 -1.56 -1.02", "Ru 4.06 0.77 -1.01", "Ru -1.34 0.78 -1.02", "Ru 1.36 -3.90 -1.02", "Ru 2.71 3.11 -1.02", "Ru 5.41 -1.56 -1.02", "Ru -2.69 -1.56 -1.02", "Ru -1.33 -3.90 -1.02"]}, "run_times": ["the RPA on PBEsol's orbitals, in the DFT code, 3 runs (14 to 94 atoms): 38 to 196 s each on one H200."]}